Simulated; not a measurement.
{"formula": "La6As4P", "space_group": "Cmcm", "property": "magnetic ground state among collinear orders", "method": {"name": "r²SCAN+rVV10", "program": "dft", "known_error": "On metals with no moment on V to Ni or in an f shell in our tests, it told rightly whether a magnet has a net moment or is an antiferromagnet in 4 of 7, gave moments to 7 of 18 that have no magnetic order, and made weak magnets' moments several times too large. Its competing phases and elements may have used any of our builds. Put on one zero, their energies agreed within 0.13 meV per atom in nine of ten, but about one magnetic run in fifty ended in another state."}, "notes": ["The moments are spins alone, and a site's is that within a sphere whose radius is about 0.4 of its atom's shortest bond.", "A label such as La2 counts that element's sites, in the structure's order.", "r²SCAN+rVV10 can give a metal moments that are too large, or that the real one lacks, and can choose the wrong order."], "caution": "Some of these results are doubtful; see the notes after them.", "structure": {"cell": {"a": 4.29, "b": 14.226, "c": 21.629}, "sites": [["La", "4a", 0, 0, 0], ["La", "4c", 0, 0.1866, 0.25], ["La", "8f", 0, 0.2766, 0.583], ["La", "8f", 0, 0.4501, 0.1677], ["As", "8f", 0, 0.0876, 0.1293], ["As", "8f", 0, 0.3622, 0.0443], ["P", "4c", 0, 0.8344, 0.25]], "relaxed_in": "r²SCAN+rVV10", "starting_structure": "a calculated one from the Alexandria database"}, "values": {"magnetic_order": "ferromagnetic", "kind_of_order_is_decided_in_this_method": false, "net_moment_μB_per_formula_unit": 0.83, "magnetisation_T": 0.029, "site_moments_μB": {"La2": 0.09, "La4": 0.06}, "spin_polarisation_at_fermi_level_percent": -2, "list_of_orders": [{"order": "parallel spins", "energy_meV_per_magnetic_atom": 0}, {"order": "no moments", "energy_meV_per_magnetic_atom": 35}]}, "ground_state": {"method": "r²SCAN+rVV10", "program": "dft", "energy_above_hull_meV_per_atom": 44}, "notes_on_the_results": {"notes": ["By their coarse meshes of k-points, the list's energies can be several meV off.", "The polarisation is averaged over about 0.1 eV, and is negative since it favours the minority spin.", "The magnetic order is undecided, since a rougher run with opposed spins, which are slight within the atomic spheres, ended near or below parallel spins and wasn't followed up. The values are for the lowest of the other states.", "No state is clearly lower than this one, of those found from eight collinear starts. The list's distances and energies, per magnetic atom, are from rougher runs with fewer k-points, on the structure relaxed from parallel spins. With the two compared states relaxed and with the full k-points, the best other state lies 30 meV per magnetic atom higher. Most of the moment lies outside the spheres of the atoms that count as magnetic, so these energies aren't couplings between those atoms' spins. One rougher run, whose opposed spins are slight within the atomic spheres, ended 1.2 meV per magnetic atom below parallel spins, and isn't counted among the other states. So parallel spins may lead by less or not at all. The atoms that count as magnetic here are half of the La."]}}